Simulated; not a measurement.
{"formula": "ScAs", "space_group": "Fm-3m", "property": "optical response and colour of a metal", "method": {"name": "r²SCAN", "program": "dft", "known_error": "In our tests on 21 metals, its reflectance near 633 nm missed the measured one by 4 percentage points in the median, but by 19 to 28 in copper, TiN and AuAl₂, and in an earlier test by 38 in VN."}, "notes": ["The spectrum is that of independent particles, without local fields or spin–orbit coupling. The free electrons' damping isn't calculated, but taken as 0.1 eV. The transitions between bands are smeared by 0.1 eV, and their lifetimes, which would smooth peaks and dips, are left out.", "A reflectance is a flat surface's at normal incidence, and the colour is that of its mirror reflection in daylight. They and ε are means over polarisations. The film is free-standing and has that mean ε, and the sunlight is AM1.5G. The sphere is far smaller than the wavelength, and a value for a range is a mean over photon energy.", "The lowest plasmon is taken as the first energy at which ε₁ rises through zero with an ε₂ under 2, or under 5 if that zero is sharp. The strongest peak of energy loss can lie far higher."], "structure": {"cell": {"a": 5.475}, "sites": [["Sc", "4a", 0, 0, 0], ["As", "4b", 0.5, 0.5, 0.5]], "relaxed_in": "r²SCAN", "starting_structure": "a measured one from the Crystallography Open Database"}, "values": {"unscreened_plasma_energy_of_free_electrons_eV": 2.6, "lowest_plasmon_eV": 0.63, "interband_onset_eV": null, "width_of_clear_window_above_plasmon_eV": 0.0, "reflectance_percent": {"450 nm": 41, "550 nm": 42, "633 nm": 43, "650 nm": 43}, "permittivity_at_633_nm": {"ε1": 8.6, "ε2": 14}, "interband_ε2": {"0.5 eV": 3.4, "0.75 eV": 0.61, "1 eV": 3.6, "1.25 eV": 15, "1.5 eV": 16, "2 eV": 14, "3 eV": 12, "5 eV": 8.2}, "colour_CIELAB": {"L*": 71, "a*": 0, "b*": 1, "C*": 1}, "sunlight_absorbed_by_an_opaque_piece_percent": 58, "daylight_through_a_10_nm_film_percent": 31, "absorption_of_a_small_sphere_in_water_um2_per_um3": {"400 to 700 nm": 12, "700 to 1350 nm": 3.6}, "mean_interband_ε2_from_800_to_2500_nm": 7.8}, "ground_state": {"method": "r²SCAN", "program": "dft", "energy_above_hull_meV_per_atom": 0, "magnetic_order": "none"}, "notes_on_the_results": {"notes": ["With the transitions between bands, the lowest plasmon lies at 0.63 eV, where the mean ε₁ rises through zero and ε₂, with the free electrons' part, is 4.1. With such a loss a zero counts only if its width is under a fifth of its energy, and this one's is 0.12 eV, which depends on the assumed damping.", "Up to 8 eV, the mean ε₂ of the transitions between bands has local peaks of 16 at 1.5 eV and 8.6 at 6.9 eV. It is already over 1 at 0.3 eV, the lowest energy that is looked at, so no onset is given. But it falls under 1 higher up. Counting only energies below 5 eV, it stays there longest from 0.68 eV, and that stretch ends at 0.92 eV. It is over 1 at the plasmon, so no clear window, in which it would stay under 1, opens there.", "Between 0.5 and 5 eV, a small sphere of it in water absorbs with its most prominent peak at 0.60 eV, where its cross-section for each volume is 12 μm² per μm³ and ε is −2.0 + 4.8i. By 5 eV that cross-section has risen further, to 63. The sphere's plasmon needs ε₁ near −3.5 and a small ε₂."]}, "run_times": {"this_property": ["r²SCAN single point with independent-particle optics (2 atoms, 11×11×11 k-mesh, 18 empty bands): 24 s on 4 vCPUs (Intel Xeon)."]}}